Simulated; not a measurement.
{"material": "amorphous Ni₆₃Si₂₀B₁₇", "nominal_atomic_percent": {"B": 17.0, "Ni": 63.0, "Si": 20.0}, "how_its_cells_were_made": "The learned potential PET-MAD-S 1.6 cooled 6 melts of about 100 atoms (starting temperature 2300 to 2600 K) at 64 to 71 K/ps, with its pressure corrected to DFT's, to 45% of their starting temperature, and then to 300 K in a few ps. VASP, in r²SCAN at one k-point, without spin, then relaxed each glass's atoms and volume at 0 K. So fast a quench leaves more disorder than a real glass has, and the composition may really crystallise or unmix.", "cells": 6, "density": {"method": "The volume that VASP's r²SCAN gave after the learned potential's quench.", "known_error": "Against 31 measured amorphous metals it was 3% high on average, and its root-mean-square error in a change was 9%.", "g_per_cm3": 7.35}, "resistivity": {"method": "Calculated by the Kubo–Greenwood formula, in r²SCAN without spin, by our plane-wave PAW DFT code, at 500 eV on a shifted 3×3×3 mesh. The formula's delta function is broadened to a half-width of 0.1 eV at 1/e of its height. The cells' conductivities are averaged over the axes and then over the cells. The structure is VASP's relaxed one, with no thermal motion, so the temperature enters only by the Fermi function. Spin–orbit coupling, localisation beyond the cell, and a real sample's impurities, voids and surfaces are left out.", "known_error": "It narrowly missed our bar on 93 measured amorphous metals with under 40% of Mn, Fe and Co. It was about 10% low on average, and the root-mean-square error of the logarithm was 26% (32% among films), against 53% for one constant. By a split made afterwards, the 71 that are based on transition metals give 21% against 28%, with 83% of clearly different pairs in the right order, where our bar is 85%. All ten that measure over 300 µΩ cm came out at 0.4 to 0.7 of that. Only one of the 93 held nitrogen, and none was a boride or phosphide of an early transition metal.", "numerical_tests": "In tests on other cells, a 4×4×4 mesh moved seven resistivities by −2 to +7%. In PBEsol, 200 atoms moved three glasses' by about 1%, and raised a better conductor's by 19%. Our own sum on VASP's matrix elements agreed within 3% in three cells, in r²SCAN and PBEsol.", "cautions": ["Some of these results are doubtful; see the notes after them."], "at_300_k_microohm_cm": 167.0, "its_standard_error_over_the_cells": 3.0, "by_cell_microohm_cm": {"1": 164.0, "2": 176.0, "3": 161.0, "4": 159.0, "5": 177.0, "6": 165.0}, "at_other_broadenings_microohm_cm": {"0.05 eV": 177.0, "0.2 eV": 161.0, "0.4 eV": 164.0}, "notes_on_the_results": {"cautions": ["In cell 3, the program found no broadening at which the conductivity is level at 300 K.", "Among the checked alloys that were calculated at 100 to 200 µΩ cm, one constant did as well as this method (22%), so a small difference from another such alloy may not be real."]}}, "thermal_conductivity": {"method": "The electrons' part is from the same Kubo–Greenwood sums, in r²SCAN without spin, by our plane-wave PAW DFT code. The vibrations' part is by the harmonic theory of Allen and Feldman, in r²SCAN without spin, by our plane-wave PAW DFT code. That relaxed the atoms of cells 1 and 2 again, and found the force constants by perturbation theory, at 500 eV and Γ with the levels smeared by 0.2 eV. They were interpolated to 4×4×4 wavevectors, and the theory's delta function was given a standard deviation of 0.76 to 0.8 meV. The structure is frozen at every temperature. Anharmonicity and the long free paths of sound waves are left out.", "known_error": "It failed our check on 17 totals from laboratories, with a root-mean-square error of the logarithm of 44%, against 42% for a guess from one resistivity for all. Without one paper's three Fe–Sn films, whose values are indirect, those are 27 and 39%. By a split made afterwards, the seven non-magnetic ones, all bulk glasses of Zr or Pd, give 9 and 15%, but are too few to judge by. The electrons' part has the resistivity's error. In five non-magnetic glasses the vibrations' part was 0.4 to 0.8 of what the measured total leaves after the Wiedemann–Franz law. Only room temperature was compared.", "total_at_300_k_w_per_m_k": 5.31, "electrons_part_at_300_k_w_per_m_k": 4.49, "their_lorenz_number_v2_per_k2": 2.49e-08, "vibrations_part_at_300_k_w_per_m_k": 0.82, "total_by_temperature_w_per_m_k": {"100 K": 2.03, "150 K": 2.9, "200 K": 3.71, "250 K": 4.51, "300 K": 5.31, "400 K": 6.89, "500 K": 8.48, "600 K": 10.1}}, "thermopower": {"method": "The same Kubo–Greenwood sums, in r²SCAN without spin, by our plane-wave PAW DFT code.", "known_error": "It isn't converged in the mesh or the broadening, and halving or doubling that flipped its sign in about a third of 270 alloys. In three papers' nine glasses, eight of them based on Ca or Ga, its sign was right, and its root-mean-square error was 4 µV/K, against 6 for guessing zero. It didn't follow their changes with composition.", "at_300_k_microvolt_per_k": 3.5, "its_standard_error_over_the_cells": 2.0, "at_other_broadenings_microvolt_per_k": {"0.05 eV": -0.2, "0.2 eV": 2.8}}, "density_of_states": {"method": "Our sums over the same levels, in r²SCAN without spin, by our plane-wave PAW DFT code, each broadened by exp(−x²/s²) with s = 0.15 eV, and counting both spins.", "known_error": "It wasn't checked against measurements. A measured Sommerfeld coefficient is larger than the bare one, by the electrons' coupling to vibrations and spins.", "at_the_fermi_level_per_ev_and_atom": 0.41, "bare_sommerfeld_coefficient_mj_per_k2_and_mole_of_atoms": 0.97, "by_depth_below_the_fermi_level_per_ev_and_atom": {"0.5 eV": 0.68, "1 eV": 1.43, "1.5 eV": 1.85, "2 eV": 1.65, "2.5 eV": 1.41, "3 eV": 1.45, "3.5 eV": 1.35, "4 eV": 0.87, "4.5 eV": 0.81, "5 eV": 0.58, "5.5 eV": 0.41, "6 eV": 0.34, "6.5 eV": 0.3, "7 eV": 0.25, "7.5 eV": 0.13, "8 eV": 0.13}}, "thermodynamics": {"method": "Our harmonic sums over the modes of cells 1 and 2, in r²SCAN without spin, by our plane-wave PAW DFT code, at constant volume and with no part for electrons or spins.", "known_error": "They weren't checked against measurements. They leave out anharmonicity, expansion, the glass transition and the configurational entropy.", "heat_capacity_j_per_g_k": {"100 K": 0.236, "150 K": 0.34, "200 K": 0.406, "250 K": 0.449, "300 K": 0.477, "400 K": 0.509, "500 K": 0.527, "600 K": 0.537}, "vibrational_entropy_at_300_k_j_per_k_and_mole_of_atoms": 24.5, "zero_point_energy_mev_per_atom": 50.7}, "run_times": ["r²SCAN ground state and Kubo–Greenwood sums in our DFT code, 6 runs (98 to 102 atoms): 134 to 170 s each on 16 vCPUs (AMD EPYC).", "r²SCAN relaxation, perturbation theory and Allen–Feldman sums in our DFT code, 2 runs (98 to 102 atoms): 496 to 506 s each on 16 vCPUs (AMD EPYC)."]}